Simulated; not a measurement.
{"formula": "BiGa2S4", "space_group": "P4/nnc", "property": "band gap under pressure", "method": {"name": "r²SCAN, from cells of slightly less and more volume with the shape and atoms relaxed, at 0 K", "program": "dft", "known_error": "In our tests of r²SCAN on nine mostly stiff crystals without moments, the gap's dE/d ln V was on average 1.0 eV from the measured one and its dE/dP 7 meV per GPa, though a soft crystal's error per GPa can be many times that."}, "notes": ["The slopes leave out spin–orbit coupling, which can change them.", "The remaining notes are on the crystal's structure and ground state.", "Without spin–orbit coupling, the gap in r²SCAN of a compound of Pb, Bi or Po can be far wider than the real one, as it is in PbTe and Bi₂Te₃.", "With spin–orbit coupling a gap in r²SCAN is usually too narrow, so it needn't be nearer the real one than the gap without."], "caution": "Some of these results are doubtful; see the notes after them.", "structure": {"origin_choice": 2, "cell": {"a": 7.594, "c": 12.113}, "sites": [["Bi", "4e", 0.25, 0.25, 0.1201], ["Ga", "4c", 0.25, 0.75, 0.75], ["Ga", "4d", 0.25, 0.75, 0], ["S", "16k", 0.0891, 0.5903, 0.6252]], "relaxed_in": "r²SCAN", "starting_structure": "a calculated one from the Materials Project"}, "values": {"gap_slope_with_pressure_meV_per_GPa": -13.6, "gap_slope_with_log_volume_eV": 0.32, "least_direct_gap_slope_with_log_volume_eV": 0.31, "hydrostatic_bulk_modulus_GPa": 23.2}, "ground_state": {"method": "r²SCAN", "program": "dft", "energy_above_hull_meV_per_atom": 0, "band_gap_eV": 2.89, "band_gap_with_spin_orbit_eV": 2.05, "magnetic_order": "none"}, "notes_on_the_results": {"notes": ["With 2% less and more volume (steps of 0.02 in ln V), and the shape and atoms relaxed, the pressure changes by +0.49 and −0.44 GPa, which is a bulk modulus of 23.2 GPa. Each 1% of volume changes a by 0.41% and c by 0.17%.", "The r²SCAN gap changes by −6 meV when squeezed and by +6 meV when stretched, so dE/d ln V is 0.32 eV and dE/dP is −13.6 meV per GPa.", "The least direct gap changes by −7 meV when squeezed and by +5 meV when stretched, so its dE/d ln V is 0.31 eV and its dE/dP is −13.2 meV per GPa.", "A slope of under 1 eV in the volume is within the method's error, so even its sign is unsure."]}, "run_times": {"this_property": ["r²SCAN relaxation in a fixed cell, 5 runs (28 atoms, 75 k-points): from 15 s (1 step) to 45 s (3 steps) on 16 vCPUs, summing to 2.4 min.", "r²SCAN single point with band energies, 3 runs (28 atoms, 18 k-points, bands at 24 k-points): 14 to 16 s each on 16 vCPUs (AMD EPYC), summing to 45 s.", "Together these used 50 vCPU-minutes."]}}